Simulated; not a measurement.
{"formula": "NaTcCl5", "space_group": "C2/c", "property": "magnetic ground state among collinear orders", "method": {"name": "r²SCAN+rVV10", "program": "dft", "known_error": "On insulators without a U in our tests, it told rightly whether a magnet has a net moment or is an antiferromagnet in 124 of 135, missed measured ordered moments by 0.4 μB on average, and gave an order to 9 of 22 that really have none. Its competing phases and elements may have used any of our builds. Put on one zero, their energies agreed within 0.13 meV per atom in nine of ten, but about one magnetic run in fifty ended in another state."}, "notes": ["The moments are spins alone, and a site's is that within a sphere whose radius is about 0.4 of its atom's shortest bond. That holds only a third to three quarters of a 4d or 5d ion's spin.", "A label such as Cl2 counts that element's sites, in the structure's order.", "Without a U, the gap in r²SCAN+rVV10 of a compound with moments on an open d shell can be several times too narrow."], "caution": "Some of these results are doubtful; see the notes after them.", "structure": {"cell": {"a": 7.421, "b": 10.889, "c": 8.646, "beta": 106.81}, "sites": [["Na", "4e", 0, 0.4007, 0.25], ["Tc", "4a", 0, 0, 0], ["Cl", "4e", 0, 0.0991, 0.25], ["Cl", "8f", 0.1326, 0.1809, 0.6245], ["Cl", "8f", 0.197, 0.4206, 0.9673]], "relaxed_in": "r²SCAN+rVV10", "starting_structure": "a calculated one from the Alexandria database"}, "values": {"magnetic_order": "antiferromagnetic", "kind_of_order_is_decided_in_this_method": true, "net_moment_μB_per_formula_unit": 0.0, "site_moments_μB": {"Tc": [1.95, -1.95], "Cl2": [0.09, -0.09], "Cl3": [0.06, -0.06]}, "list_of_orders": [{"order": "the ground state's order (spins opposed in all of the Tc–Tc pairs at 4.33 Å and all at 6.59 Å)", "energy_meV_per_magnetic_atom": -12.1}, {"order": "spins opposed in half of the Tc–Tc pairs at 4.33 Å and all at 6.59 Å", "energy_meV_per_magnetic_atom": -9.0}, {"order": "spins opposed in all of the Tc–Tc pairs at 4.33 Å and half at 6.59 Å", "energy_meV_per_magnetic_atom": -8.7}, {"order": "spins opposed in none of the Tc–Tc pairs at 4.33 Å and all at 6.59 Å", "energy_meV_per_magnetic_atom": -5.5}, {"order": "parallel spins", "energy_meV_per_magnetic_atom": 0}]}, "ground_state": {"method": "r²SCAN+rVV10", "program": "dft", "energy_above_hull_meV_per_atom": 48}, "notes_on_the_results": {"notes": ["By their coarse meshes of k-points, the list's energies can be several meV off.", "The crystal's relaxation moved far from the starting structure.", "The crystal's strongest bonds, judged by their lengths, formed layers before its relaxation, and now form a three-dimensional network.", "Spins are opposed in all of the Tc–Tc pairs at 4.32 Å. The spins form alternating (011) layers, 3.3 Å apart.", "This is the lowest state found from 14 collinear starts. The list's distances and energies, per Tc, are from rougher runs with fewer k-points, on the structure relaxed from parallel spins. With the two compared states relaxed and with the full k-points, this state lies 12.3 meV per Tc below parallel spins. The list leaves out further states, from −4.7 up."]}}